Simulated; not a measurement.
{"formula": "In2Mo3O12", "space_group": "Pbcn", "property": "large polarons", "method": {"name": "r²SCAN, by Fröhlich's model and Feynman's solution of it, from the band masses, the Born charges and the vibrations at Γ", "program": "dft", "known_error": "In our tests on six simple semiconductors and halides, the electrons' coupling lay within 20% of the value that follows from measurements in five (listed by Devreese, arXiv:cond-mat/0004497) and was half of it in CuCl (whose measured phonon we took from memory), and holes, edges of d or f bands and compounds of Pb, Bi or Po weren't tested."}, "notes": ["Spin–orbit coupling is left out. Where an edge is made of the levels of In, other than s levels, it can change that carrier's mass severalfold, and the other values change with the mass.", "Masses are in electron masses, at the polar phonons' energy from each band edge, and α is the Fröhlich coupling. The model leaves out short-range forces, which can trap a carrier whatever its α.", "Here k is in the reciprocal vectors of the cell that is given.", "The remaining notes are on the crystal's structure and ground state.", "In a wide-gap oxide of Ti, V, Nb, Ta, Mo or W, the gap in r²SCAN is typically 0 to 15% below the measured edge of absorption, by our tests."], "caution": "Some of these results are doubtful; see the notes after them.", "structure": {"cell": {"a": 13.344, "b": 9.674, "c": 9.767}, "sites": [["In", "8d", 0.1193, 0.2492, 0.0373], ["Mo", "4c", 0, 0.9751, 0.25], ["Mo", "8d", 0.1456, 0.3998, 0.3789], ["O", "8d", 0.028, 0.3271, 0.4162], ["O", "8d", 0.0564, 0.1285, 0.8763], ["O", "8d", 0.0926, 0.0811, 0.1754], ["O", "8d", 0.141, 0.4198, 0.9033], ["O", "8d", 0.1755, 0.3666, 0.206], ["O", "8d", 0.2363, 0.3264, 0.4879]], "relaxed_in": "r²SCAN", "starting_structure": "a calculated one from the Materials Cloud three-dimensional crystals database, as copied in the data set Massive Atomic Diversity"}, "values": {"electron_frohlich_coupling": 9.04, "electron_polaron_binding_meV": null, "electron_polaron_mass_m_e": null, "hole_frohlich_coupling": 7.91, "hole_polaron_binding_meV": null, "hole_polaron_mass_m_e": null, "mean_longitudinal_polar_phonon_meV": 51}, "ground_state": {"method": "r²SCAN", "program": "dft", "energy_above_hull_meV_per_atom": 0, "magnetic_order": "none"}, "notes_on_the_results": {"notes": ["ε∞ is 2.96 and ε₀ is 6.35, and 1/ε∞ − 1/ε₀, as a mean over directions, is 0.180. The longitudinal polar modes that screen most lie between 17 and 124 meV. One mean stands for them only roughly.", "Electrons, at a point near k = (0, 0.38, 0): the conductivity mass is 8.8, and α uses ⟨√m⟩² = 8.0, over 2 bands. Summed over the polar modes, α is 9.04, and with a mean phonon of 51 meV the length √(ħ/2mω) is 3.0 Å. The polaron is bound by 592 meV, and its mass is 660. With the band's anisotropy, the coupling adds to the polaron's mass, to first order, as α = 9.99 would in a round band. The bands' mixing, which is left out, would make the polaron heavier. By direction and band, the masses run from about 3.0 to 19 or more, so one mass stands for them only roughly. The polaron's binding and mass count as no value, since so strongly coupled a carrier may well trap itself and hop, which a large polaron's model doesn't describe. At Γ the conduction bands are within 0.03 eV of this edge, so these carriers' values are rough.", "Holes, at Γ: the conductivity mass is 8.4, and α uses ⟨√m⟩² = 6.2. Summed over the polar modes, α is 7.91, and with a mean phonon of 51 meV the length √(ħ/2mω) is 3.5 Å. The polaron is bound by 489 meV, and its mass is 310. With the band's anisotropy, the coupling adds to the polaron's mass, to first order, as α = 8.89 would in a round band. The polaron's binding and mass count as no value, since so strongly coupled a carrier may well trap itself and hop, which a large polaron's model doesn't describe.", "Each band within 0.12 eV of an edge is calculated out to 0.4 Å⁻¹ from it, and interpolated smoothly between the calculated directions. The conductivity mass is from the carriers' mean squared speed in those bands, by Boltzmann's weights. Their kT is set to two fifths of the phonons' energy, so that a parabolic band's current would be carried at that energy.", "For the coupling and the range of masses, a band is taken as a parabola in each direction, which understates α and the polaron's mass where it flattens further out. Where it doesn't reach the phonons' energy, the parabola is fitted where it comes nearest to that, and is rough. In the coupling, a split-off band counts by its Boltzmann factor at 300 K, or is left out if it's over 0.04 eV away and flat in some direction. A polaron's mass is the conductivity mass times the factor that Feynman's whole solution gives for the ellipsoid that best fits its band.", "The lowest vibration at Γ, at 9i cm⁻¹, is too near zero to tell whether the crystal would distort."]}, "run_times": {"this_property": ["r²SCAN DFPT Γ-point phonons, permittivity and Born charges with their ground state (68 atoms, 8 k-points, further k-points of its own for the field's response): 5.7 min on 16 vCPUs (AMD EPYC).", "r²SCAN single point with band energies, 3 runs (68 atoms, 8 k-points): from 14 s (bands at 1 k-point) to 2.2 min (bands at 99 k-points) on 16 vCPUs (AMD EPYC), summing to 3.8 min.", "Together these used 2.5 vCPU-hours."]}}